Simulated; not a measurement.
{"formula": "WMoSe2S2", "space_group": "P3m1", "property": "effective masses", "method": {"name": "r²SCAN+rVV10 without spin–orbit coupling or phonons, as the bare bands' conductivity masses, averaged over each edge's carriers at 300 K", "program": "The DFT code and BoltzTraP2 26.3.1", "known_error": "In our tests against HSE06 with spin–orbit coupling, r²SCAN's mean masses were 8% off for the electrons of 12 semiconductors and 13% off for the holes of nine, which were mostly too light."}, "notes": ["A carrier's mass is the harmonic mean over directions.", "The distance to the next band is the least at one k-point, among the states within 0.1 eV of the edge.", "Spin–orbit coupling on its heavy atoms can change the masses markedly.", "Values are capped at 50 mₑ. A heavier mass is only rough, and the interpolation's noise can make it far too light.", "The remaining notes are on the crystal's structure and ground state.", "With spin–orbit coupling a gap in r²SCAN+rVV10 is usually too narrow, so it needn't be nearer the real one than the gap without."], "caution": "Some of these results are doubtful; see the notes after them.", "values": {"electron_mass_mₑ": 0.64, "electron_masses_by_direction_mₑ": {"in the ab plane": 0.43, "along c": "over 50"}, "electron_density_of_states_mass_mₑ": 1.2, "effective_density_of_conduction_states_at_300_K_per_cm3": 3.5e+19, "conduction_bottom_at": "K", "distance_to_the_next_conduction_band_eV": 0.31, "hole_mass_mₑ": 1.0, "hole_masses_by_direction_mₑ": {"in the ab plane": 0.72, "along c": 4.8}, "hole_density_of_states_mass_mₑ": 0.91, "effective_density_of_valence_states_at_300_K_per_cm3": 2.2e+19, "valence_top_at": "Γ", "distance_to_the_next_valence_band_eV": 0.1}, "structure": {"cell": {"a": 3.234, "c": 25.594}, "sites": [["W", "1a", 0, 0, 0], ["W", "1b", "1/3", "2/3", 0.2505], ["Mo", "1a", 0, 0, 0.5002], ["Mo", "1b", "1/3", "2/3", 0.7497], ["Se", "1a", 0, 0, 0.1845], ["Se", "1a", 0, 0, 0.3165], ["Se", "1a", 0, 0, 0.684], ["Se", "1a", 0, 0, 0.8154], ["S", "1b", "1/3", "2/3", 0.0602], ["S", "1b", "1/3", "2/3", 0.4402], ["S", "1b", "1/3", "2/3", 0.5603], ["S", "1b", "1/3", "2/3", 0.9398]], "relaxed_in": "r²SCAN+rVV10", "starting_structure": "a calculated one from the Alexandria database"}, "ground_state": {"method": "r²SCAN+rVV10", "program": "dft", "energy_above_hull_meV_per_atom": 29, "magnetic_order": "none"}, "notes_on_the_results": {"notes": ["Electrons, whose edge lies at K: 0.43 mₑ in the ab plane and over 100000 along c, with a harmonic mean of 0.64. Their density-of-states mass, with all bands and valleys, is 1.24 mₑ. At the edge's own wavevector, the next band lies 0.31 eV higher. Among the states within 0.1 eV of the edge, that vertical distance is no smaller.", "HSE06 puts the conduction bottom at H, so the electrons' masses may differ from these.", "With spin–orbit coupling the valence top is at K, so the holes' masses may differ from these.", "The remaining notes are on the crystal's structure and ground state.", "The crystal's relaxation moved far from the starting structure.", "At its size, the gap in r²SCAN+rVV10 is typically 20 to 40% too narrow, by our tests, and can be under half the real one."]}, "run_times": {"this_property": ["r²SCAN+rVV10 single point with band energies, 5 runs (12 atoms, 144 k-points): from 9 s (bands at 42 k-points) to 41 s (bands at 320 k-points) on 16 vCPUs (AMD EPYC), summing to 1.9 min.", "r²SCAN+rVV10 single point with band energies (12 atoms, 144 k-points, bands at 6 k-points): 14 s on 4 vCPUs (AMD EPYC).", "BoltzTraP2, band interpolation and Boltzmann transport (12 atoms, 5 bands, 206 irreducible k-points): 24 s on 4 vCPUs (Intel Xeon).", "Together these used 33 vCPU-minutes."]}}